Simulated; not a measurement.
{"formula": "SrCu2Si", "space_group": "R-3m", "property": "surface energy and work function", "of": {"face": "(1 0 -1 1)", "termination": "half a plane of Si, with Cu at 1.08 Å beneath it as cut"}, "method": {"name": "r²SCAN on a slab", "program": "dft", "known_error": "In our r²SCAN tests, work functions were 0.2 eV too low on average and up to 0.7 (37 faces of 16 crystals), and five elements' mean surface energies within 21% of measurement; compounds' are untested."}, "notes": ["The surface stress is rough: in our test on one face of a metal, it went from 0.8 to 1.9 N/m with the mesh and the thickness.", "The cut leaves half of one plane on each side, and a face that ends in a whole plane can have very different values.", "The cut breaks 13.4 Cu–Si (2.41 Å), 13.4 Sr–Si (3.56 Å), 8.9 Sr–Cu (3.30 Å) and 4.5 Cu–Cu (2.49 Å) bonds per nm², for the two new faces together.", "The slab is bare and stoichiometric. A learned potential (PET-OMat) chose its cut and starting positions, from which r²SCAN relaxed it. A reconstruction may have been missed, and no other thickness was tried."], "values": {"surface_energy_J_per_m2": 1.2, "work_function_eV": 4.09, "tensile_surface_stress_averaged_over_directions_N_per_m": 0.4, "outer_atoms_move_out_from_slab_middle_A": {"Si": -0.25}}, "structure": {"cell": {"a": 4.131, "c": 15.863}, "sites": [["Sr", "3a", 0, 0, 0], ["Cu", "6c", 0, 0, 0.1894], ["Si", "3b", 0, 0, 0.5]], "relaxed_in": "r²SCAN", "starting_structure": "a calculated one from the Alexandria database", "slab": {"atoms": 32, "thickness_A": 14.0, "surface_cell": {"a": 5.8, "b": 8.23, "gamma": 110.3}}}, "ground_state": {"method": "r²SCAN", "program": "dft", "energy_above_hull_meV_per_atom": 6, "magnetic_order": "none"}, "notes_on_the_results": {"notes": ["Another cut of this face gives 1.28 J/m², as the mean of its two sides.", "Another cut of this face gives 1.28 J/m²."]}, "run_times": {"this_property": ["The learned potential PET-OMat, first guess at the structure, which DFT may not use (4 atoms): 7 s on 4 vCPUs (AMD EPYC).", "The learned potential PET-OMat, screening and relaxations of candidate slabs, 3 runs (at most 112 atoms): from 28 s (1 face) to 2.5 min (13 faces) on 16 vCPUs (AMD EPYC), summing to 3.5 min.", "r²SCAN relaxation in a fixed cell, 6 runs (cell with vacuum): from 11 s (12 atoms, 81 k-points, 5 steps) to 63 s (32 atoms, 35 k-points, 5 steps) on 16 vCPUs, summing to 3.9 min.", "r²SCAN single point, 4 runs: from 30 s (12 atoms, 196 k-points, cell with vacuum) to 76 s (4 atoms, 3,724 k-points) on 4 vCPUs (Intel Xeon), summing to 3.5 min.", "r²SCAN single point, 8 runs: from 19 s (8 atoms, 1,330 k-points) to 57 s (32 atoms, 70 k-points, cell with vacuum) on 16 vCPUs (AMD EPYC), summing to 4.9 min.", "Together these used 3.5 vCPU-hours.", "These runs were for 6 cuts of its faces together."]}}